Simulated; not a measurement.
{"formula": "C5H5O3N", "space_group": "P-1", "property": "orbital make-up of the electronic states", "method": {"name": "r²SCAN+rVV10, with Löwdin's projections of the states", "program": "our DFT code", "known_error": "In our tests on 61 crystals, our DFT code and VASP agreed within 0.05 eV on a centre and 1 point on a share nine times in ten, but another choice of orbitals often changes a share by 10 to 60% of itself, and typically moves a centre by 0.1 eV, or by 0.3 for an early metal's d and 0.7 for a metal's p."}, "notes": ["Our DFT code projects the states on free atoms' orbitals, made orthogonal by Löwdin's method, and our own script averages over energy, so counts and shares are approximate.", "A shell's centre is the mean energy of the middle 80% of its filled states, over all its element's atoms, and its marks are the means around their 10% and 90% points. Its count includes its share of the bonds, so a formally empty shell has one too.", "What a shell has below the lowest energy that is counted, as in the 2s bands of N, O and F, is left out, so its count can be short.", "Energies are from the valence-band top, and states are counted down to −12 eV. A shell may have gaps between its marks, so its centre is a mean and needn't be a level. Weight in a distant band can pull a mark far out, and the centre too.", "The shares of the highest filled and the lowest empty state are means over any states that are degenerate with them. Those within 0.3 eV can differ, since a flatter band nearby can outweigh that state.", "The rest of the states lies in shells that aren't named, such as most elements' outer s, or in no orbital, as between the atoms.", "The remaining notes are on the crystal's structure and ground state.", "In a crystal of molecules, the gap in r²SCAN+rVV10 was typically 35 to 45% narrower than by G₀W₀ in our tests."], "structure": {"cell": {"a": 4.72, "b": 5.574, "c": 10.104, "alpha": 83.45, "beta": 76.79, "gamma": 78.32}, "sites": [["C", "2i", 0.0199, 0.4633, 0.2411], ["C", "2i", 0.0517, 0.2827, 0.7941], ["C", "2i", 0.1986, 0.4495, 0.3311], ["C", "2i", 0.2452, 0.1555, 0.8861], ["C", "2i", 0.3524, 0.2473, 0.4108], ["H", "2i", 0.0483, 0.6852, 0.7957], ["H", "2i", 0.2325, 0.0951, 0.4307], ["H", "2i", 0.3684, 0.3088, 0.507], ["H", "2i", 0.4237, 0.82, 0.6454], ["H", "2i", 0.4808, 0.2118, 1.0063], ["O", "2i", 0.2319, 0.68, 0.3474], ["O", "2i", 0.3027, 0.9299, 0.9015], ["O", "2i", 0.3454, 0.3067, 0.9457], ["N", "2i", 0.0722, 0.8496, 0.2685]], "relaxed_in": "r²SCAN+rVV10", "starting_structure": "a measured one from the Crystallography Open Database"}, "values": {"filled_shells": {"C 2p": {"electrons_per_atom": 2.6, "centre_eV": -4.63, "lower_mark_eV": -9.1, "upper_mark_eV": -0.8}, "H 1s": {"electrons_per_atom": 0.6, "centre_eV": -4.98, "lower_mark_eV": -9.1, "upper_mark_eV": -2.8}, "O 2p": {"electrons_per_atom": 4.5, "centre_eV": -4.2, "lower_mark_eV": -8.8, "upper_mark_eV": -1.2}, "N 2p": {"electrons_per_atom": 3.2, "centre_eV": -3.02, "lower_mark_eV": -8.7, "upper_mark_eV": -0.2}}, "shares_within_0.3_eV_of_the_valence_band_top_percent": {"C 2p": 62, "N 2p": 30, "H 1s": 5, "O 2p": 2, "the rest": 1}, "shares_within_0.3_eV_of_the_conduction_band_bottom_percent": {"C 2p": 43, "O 2p": 28, "N 2p": 25, "H 1s": 1, "the rest": 4}, "shares_of_the_highest_filled_state_percent": {"C 2p": 58, "N 2p": 34, "H 1s": 5, "O 2p": 1, "the rest": 1}, "shares_of_the_lowest_empty_state_percent": {"C 2p": 41, "O 2p": 30, "N 2p": 24, "H 1s": 1, "the rest": 4}}, "ground_state": {"method": "r²SCAN+rVV10", "program": "our DFT code", "energy_above_hull_meV_per_atom": 316, "magnetic_order": "none"}, "notes_on_the_results": {"notes": ["The remaining notes are on the crystal's structure and ground state.", "Its volume ends 10% smaller than in the measured structure from which it began. The calculation leaves out thermal and zero-point expansion.", "Another structure of this formula, a measured one (COD 2223524) in space group P2_1/c, made of separate C₅H₅O₃N molecules whose atoms are bonded differently, lies 133 meV per atom below the crystal."]}, "run_times": {"this_property": ["Our DFT code, r²SCAN+rVV10 single point with density of states (28 atoms, 90 k-points, 720-point k-mesh for the density of states): 46 s on 16 vCPUs (AMD EPYC)."]}}